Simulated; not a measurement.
{"fragment": "cyclo[CH2CH2CHCHCH]", "formula": "C5H7", "face": "RhAl(110)", "about": "Part of a network of reactions for the thermal atomic layer deposition of RhAl on itself. The slab was cut from the crystal at rev-vdW-DF2's lattice (a = 2.990 Å), and is 6.4 Å thick, with its lowest 50% of atoms held and Al and Rh outermost. In rev-vdW-DF2 it had the lowest surface energy of 8 endings of 5 low-index faces that aren't polar, each in its smallest cell, at chemical potentials midway between those of the film's equilibria with its two neighbouring solids. In rev-vdW-DF2's tests of this slab with Cl, CO and an adatom, a finer k-mesh than the energies' moved an energy of adsorption by up to 0.04 eV (2.3%), a wider cell (where the site was the same) by 0.009 eV (0.5%), and more held layers by 0.06 eV (3.7%), where the percentages are of those energies' mean size.", "method": "Plane-wave PAW DFT. rev-vdW-DF2 made the structures and vibrations, from starts that learned potentials proposed, and r²SCAN+rVV10, optB88-vdW and RPBE are single points on those structures. optB88-vdW is close kin to rev-vdW-DF2, so their agreement shows little, and RPBE has no dispersion, so it binds large fragments too weakly. A star marks what is adsorbed. Each fragment is alone in its cell on a clean face, where a film that grows is crowded and rough. Energies are electronic, with no zero-point energy unless they say so. The slab is Al32Rh32, with its lowest 32 atoms held, in a cell of 1.01 nm² by 22.5 Å, with a dipole correction. Its k-mesh is 2×2 shifted for structures and 3×3 for energies, which are extrapolated from a Gaussian smearing of 0.2 eV. Each energy had a search for lower electronic states. rev-vdW-DF2's also tested for a magnet, and the other methods have spin only where it found one. Free molecules and solids were relaxed in rev-vdW-DF2 too, in cells and meshes of their own, and each method has one cutoff for them and the slab. Atoms count as bonded within 1.22 times the sum of their covalent radii plus 0.1 Å, and hollows of different stacking aren't told apart. Wavenumbers are with the slab held still, so by the reduced mass the stretch of a bond to one of its atoms is too low, by up to about half where that atom is much the lighter.", "search": "The learned potential PET-MAD relaxed 112 starts, which were made by docking it at random sites. It then tried 96 changes to the lowest. Another learned potential relaxed 144 more starts. DFT relaxed 5 of the proposed structures.", "known_errors": ["Against 9 binding energies of H, O and small molecules on Ru, Rh and Ir, derived from measurements, the mean absolute error was 0.33 eV (29% of the mean size) in rev-vdW-DF2, 0.49 (43%) in r²SCAN+rVV10, 0.33 (29%) in optB88-vdW and 0.29 (25%) in RPBE. In rev-vdW-DF2, all of them were too strong. RPBE's error is mostly that of NH₃ and two alkanes, which it binds too weakly or not at all. In rev-vdW-DF2, 7 differences between them of over 0.2 eV (0.61 on average) were 25% off, and 100% had the right sign. So rev-vdW-DF2 missed our pass mark (0.2 eV and 25%, with differences under 50% off and 85% right in sign). Trends between faces are barely tested. No measured case had a halogen, a precursor or a large ligand, or was on Mo or a compound.", "A random 75 early fragments were searched again, about three times as hard and from another seed. In rev-vdW-DF2 that found a state over 0.1 eV lower (3% of a mean formation energy) in 6 of them, by at most 0.8 eV. The larger ones among them had had about 50 to 65 starts on PET-MAD, where later ones have 112."], "first_starts_that_became_something_else_on_PET-MAD": {"[CH]1[CH]2[CH2][CH2][CH]12*": 3}, "formation_energy_eV": {"reaction": "5 CH4(g) → cyclo[CH2CH2CHCHCH]* + 6.5 H2(g)", "rev-vdW-DF2": 4.23, "r²SCAN+rVV10": 4.75, "optB88-vdW": 4.3, "RPBE": 5.93, "range": "1.70 eV, 35% of their mean size (0.52 eV without RPBE)", "signs": "agree"}, "in_rev-vdW-DF2": {"bonded": "C to 1 Rh (×3)", "bonds_to_the_slab_Å": {"C1–Rh(s)": [2.36], "C3–Rh(s)": [2.2], "C11–Rh(s)": [2.24]}, "own_bonds_Å": {"C1–C3": 1.47, "C3–C5": 1.54, "C5–C8": 1.56, "C1–C11": 1.43, "C8–C11": 1.53}, "bader_charge_e": -0.27, "bader_charges_e": {"C1": -0.16, "C3": -0.1, "C5": 0.01, "C8": 0.01, "C11": -0.11}, "work_function_eV": {"clean": 5.05, "with_it": 4.32}, "d_band_centre_of_the_bonded_atoms_when_clean_eV": -1.61, "largest_move_of_a_slab_atom_Å": 0.2, "wavenumbers_cm-1": "64 82 87 182 209 290 358 505 677 720 769 812 844 879 904 947 955 980 1047 1062 1123 1187 1210 1243 1253 1315 1350 1428 1439 2863 2910 2930 2947 2978 3039 3082", "poses_and_their_eV_above_it_on_the_structures_mesh": [["C to 1 Rh (×3)", 0.0], ["C to 1 Rh (×2); C to 1 Al; H to 1 Rh", 0.41], ["C to 1 Rh", 0.44], ["C to 1 Al (×2); C to 1 Rh", 0.51]], "structure_Å": "C1 0.00 0.00 1.99; H2 -0.94 0.54 2.18; C3 1.29 0.69 2.11; H4 1.24 1.69 2.55; C5 2.22 -0.30 2.84; H6 2.35 0.05 3.88; H7 3.24 -0.36 2.41; C8 1.49 -1.67 2.83; H9 2.07 -2.46 2.31; H10 1.36 -2.05 3.86; C11 0.12 -1.40 2.23; H12 -0.74 -1.97 2.59; Rh(s) -0.16 -1.27 0.01; Rh(s) 1.53 1.11 -0.04"}, "run_times": ["a search for a fragment's poses with the learned potential PET-MAD (76 atoms): 592 s on 16 vCPUs (Intel Xeon).", "relaxations with a learned potential, and not DFT (76 atoms): 19 s on one shared H100.", "rev-vdW-DF2 relaxation of a slab, 6 runs (64 to 76 atoms): 21 to 255 s each on 16 vCPUs (AMD EPYC, Intel Xeon).", "rev-vdW-DF2 single point on a slab, with a search for lower electronic states, 3 runs (64 to 76 atoms): 12 to 223 s each on 16 vCPUs (AMD EPYC, Intel Xeon).", "r²SCAN+rVV10 single point on a slab, with a search for lower electronic states, 2 runs (64 to 76 atoms): 55 to 122 s each on 16 vCPUs (AMD EPYC, Intel Xeon).", "optB88-vdW single point on a slab, with a search for lower electronic states, 2 runs (64 to 76 atoms): 19 to 44 s each on 16 vCPUs (AMD EPYC, Intel Xeon).", "RPBE single point on a slab, with a search for lower electronic states, 2 runs (64 to 76 atoms): 16 to 21 s each on 16 vCPUs (AMD EPYC).", "rev-vdW-DF2 force constants of an adsorbate by finite differences in the DFT code, 2 runs (76 atoms): 905 to 1,320 s each on 16 vCPUs (Intel Xeon)."]}